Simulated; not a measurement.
{"formula": "Na2NiH4", "space_group": "I4/mmm", "property": "band gap", "method": {"name": "HSE06, without phonons or spin–orbit coupling, but for the values that name the coupling", "program": "dft", "known_error": "In our tests on eight compounds of Cr, Fe, Co or Ni without moments, HSE06's gap was always wider than the measured one, by 0.5 to 2.3 eV, about as much as it lay above plain r²SCAN's."}, "notes": ["Coordinates of k are in the reciprocal axes of the conventional cell."], "values": {"band_gap_eV": 2.77, "gap_type": "direct", "valence_top_at": "zone-boundary point k = (0, 0, 1)", "conduction_bottom_at": "zone-boundary point k = (0, 0, 1)", "least_direct_gap_eV": 2.77, "band_gap_with_spin_orbit_eV": 2.75}, "structure": {"cell": {"a": 5.112, "c": 6.355}, "sites": [["Na", "4d", 0, 0.5, 0.25], ["Ni", "2a", 0, 0, 0], ["H", "8h", 0.2095, 0.2095, 0]], "relaxed_in": "r²SCAN", "starting_structure": "a calculated one from the Alexandria database"}, "ground_state": {"method": "r²SCAN", "program": "dft", "energy_above_hull_meV_per_atom": 18, "band_gap_eV": 1.4, "magnetic_order": "none"}, "notes_on_the_results": {"notes": ["The gap with spin–orbit coupling is HSE06's, less the 0.02 eV that the coupling takes from the gap in r²SCAN on this structure."]}, "run_times": {"this_property": ["HSE06 single point with band energies (7 atoms, 6×6×6 k-mesh, bands at 1 k-point): 10 s on 16 vCPUs (Intel Xeon).", "r²SCAN+SOC single point with band energies (7 atoms, 5×5×5 k-mesh, with a search for the band edges over many further k-points): 5 s on 16 vCPUs (Intel Xeon).", "Together these used 4.0 vCPU-minutes.", "Of these, the runs added for a study of the band edges with spin–orbit coupling (methods run: r²SCAN+SOC) used 80 vCPU-seconds.", "A calculation may also rest on runs that weren't added for it."]}}